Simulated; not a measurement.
{"material": "amorphous Tm₀.₉Ti₀.₁O₁.₅₅ on 4H-SiC", "family": "amorphous insulators on GaN and silicon carbide", "design": {"channel": "4H-SiC", "host": "Tm", "guest": "Ti", "share": 0.1, "nitrogen": 0}, "what": "one periodic stack of amorphous Tm₀.₉Ti₀.₁O₁.₅₅ and 4H-SiC(0001), with two interfaces", "formula": "Ti4Tm32C120H24O68Si120", "method": "Quenched from the melt with the learned potential PET-MAD, and partly relaxed in r²SCAN (our DFT code) with the channel's inner planes held. The barriers use this stack's line-up, HSE06 edges for the channel, and dielectric-dependent PBE0 edges for the vibrating glass. The channel is two mirrored halves, whose backs are capped with hydrogen and face each other across a gap.", "check_against_measurements": {"summary": "Barriers for holes were compared with 18 photoemission values from three groups, mostly of simple oxides on GaN. A change of insulator within one group's values was 0.63 eV off, against 1.03 eV for predicting no change, but among the metal oxides alone it was hardly better than predicting no change. Barriers for electrons failed the same check (1.6 eV off, no better than no change), and oxynitrides, the interface's own dipole and the other properties are unchecked.", "properties": {"barrier for holes": {"bar": "missed, with an error in a change of 0.63 eV, where 0.5 was allowed and predicting no change gives 1.03", "least_change_taken_as_resolved": "0.65 eV"}}, "failed": {"barrier for electrons": "an error in a change of 1.63 eV, against a bar of 0.50 and 1.60 for predicting no change"}}, "known_limit": "Against 12 measured cases on GaN and SiC, ten of this method's conduction edges were within about 0.8 eV, as often high as low. MgO's was about 3 eV too low, and that of an oxide of Al and Ti 1.5 eV too high. So a change in the barrier for electrons between insulators was no better than predicting none. Where our DFT code holds a lanthanide's 4f shell in the core, it uses pslibrary's PAW files with an added f projector. That projector was set by agreement with VASP, so a repeat in VASP isn't wholly independent.", "caveats": ["The learned potential treated Tm as Lu. DFT has Tm with its 4f shell in the core, so the edges leave out any 4f levels.", "By our own rule, a cell is partly crystallised if its cations' strongest Bragg peak is over half a perfect crystal's. Glassy ones have 0.15 to 0.4 of it, and some lie between.", "The hybrid's gaps of these glasses can miss those of real films by about 2 eV either way. Silica's is 9.9 eV against a measured 8.9 (Afanas'ev and Stesmans, 2000), and MgO's barriers on GaN are 2.3 eV for holes and 0.1 for electrons, against a measured 1.2 and 2.8 (Supardan and colleagues, 2019)."], "quench_ps": 13.8, "partly_crystallised": false, "strongest_bragg_peak_of_the_cations": 0.483, "barriers_ev": {"electrons": 0.21, "holes": 2.315}, "r2scan_gap_at_one_k_point_ev": 1.472, "largest_force_left_ev_angstrom": 0.025, "structure_from_learned_potential": {"lattice_angstrom": [[9.228, 5.328, 0.0], [-9.228, 5.328, 0.0], [0.0, 0.0, 44.29]], "sites_fractional": [["Si", 0.9999, 0.5055, 0.6193], ["Si", 0.1659, 0.8358, 0.618], ["Si", 0.002, 0.003, 0.6194], ["Si", 0.1674, 0.3362, 0.6199], ["Si", 0.3363, 0.6709, 0.6186], ["Si", 0.3332, 0.1735, 0.6183], ["Si", 0.5003, 0.5065, 0.6198], ["Si", 0.6649, 0.8385, 0.6167], ["Si", 0.4947, 0.0002, 0.6181], ["Si", 0.6655, 0.3367, 0.6187], ["Si", 0.8328, 0.6728, 0.619], ["Si", 0.8304, 0.1669, 0.6193], ["C", 0.1679, 0.669, 0.6049], ["C", 0.3308, 0.0044, 0.6042], ["C", 0.1657, 0.17, 0.6046], ["C", 0.3337, 0.5026, 0.6051], ["C", 0.4985, 0.8363, 0.6034], ["C", 0.5008, 0.3399, 0.6051], ["C", 0.6649, 0.6702, 0.6046], ["C", 0.8348, 0.0034, 0.6049], ["C", 0.6652, 0.1687, 0.605], ["C", 0.833, 0.5037, 0.605], ["C", 0.0, 0.8365, 0.6044], ["C", 0.9984, 0.3358, 0.6059], ["Si", 0.1668, 0.6668, 0.562], ["Si", 0.3326, 0.0008, 0.5618], ["Si", 0.1662, 0.167, 0.562], ["Si", 0.3335, 0.5002, 0.5622], ["Si", 0.4995, 0.8336, 0.5613], ["Si", 0.5001, 0.3348, 0.562], ["Si", 0.666, 0.6667, 0.5618], ["Si", 0.834, 0.0008, 0.5619], ["Si", 0.6667, 0.1671, 0.5621], ["Si", 0.8334, 0.5005, 0.5622], ["Si", 0.0, 0.834, 0.5619], ["Si", 0.9996, 0.3337, 0.5625], ["C", 0.1667, 0.5, 0.5478], ["C", 0.3333, 0.8333, 0.5478], ["C", 0.1667, 1.0, 0.5478], ["C", 0.3333, 0.3333, 0.5478], ["C", 0.5, 0.6667, 0.5478], ["C", 0.5, 0.1667, 0.5478], ["C", 0.6667, 0.5, 0.5478], ["C", 0.8333, 0.8333, 0.5478], ["C", 0.6667, 1.0, 0.5478], ["C", 0.8333, 0.3333, 0.5478], ["C", 0.0, 0.6667, 0.5478], ["C", 0.0, 0.1667, 0.5478], ["Si", 0.1667, 0.5, 0.505], ["Si", 0.3333, 0.8333, 0.505], ["Si", 0.1667, 1.0, 0.505], ["Si", 0.3333, 0.3333, 0.505], ["Si", 0.5, 0.6667, 0.505], ["Si", 0.5, 0.1667, 0.505], ["Si", 0.6667, 0.5, 0.505], ["Si", 0.8333, 0.8333, 0.505], ["Si", 0.6667, 1.0, 0.505], ["Si", 0.8333, 0.3333, 0.505], ["Si", 0.0, 0.6667, 0.505], ["Si", 0.0, 0.1667, 0.505], ["C", 0.1667, 0.6667, 0.4908], ["C", 0.3333, 0.0, 0.4908], ["C", 0.1667, 0.1667, 0.4908], ["C", 0.3333, 0.5, 0.4908], ["C", 0.5, 0.8333, 0.4908], ["C", 0.5, 0.3333, 0.4908], ["C", 0.6667, 0.6667, 0.4908], ["C", 0.8333, 0.0, 0.4908], ["C", 0.6667, 0.1667, 0.4908], ["C", 0.8333, 0.5, 0.4908], ["C", 0.0, 0.8333, 0.4908], ["C", 0.0, 0.3333, 0.4908], ["Si", 0.1667, 0.6667, 0.4482], ["Si", 0.3333, 0.0, 0.4482], ["Si", 0.1667, 0.1667, 0.4482], ["Si", 0.3333, 0.5, 0.4482], ["Si", 0.5, 0.8333, 0.4482], ["Si", 0.5, 0.3333, 0.4482], ["Si", 0.6667, 0.6667, 0.4482], ["Si", 0.8333, 0.0, 0.4482], ["Si", 0.6667, 0.1667, 0.4482], ["Si", 0.8333, 0.5, 0.4482], ["Si", 0.0, 0.8333, 0.4482], ["Si", 0.0, 0.3333, 0.4482], ["C", 1.0, 0.5, 0.4341], ["C", 0.1667, 0.8333, 0.4341], ["C", 0.0, 0.0, 0.4341], ["C", 0.1667, 0.3333, 0.4341], ["C", 0.3333, 0.6667, 0.4341], ["C", 0.3333, 0.1667, 0.4341], ["C", 0.5, 0.5, 0.4341], ["C", 0.6667, 0.8333, 0.4341], ["C", 0.5, 1.0, 0.4341], ["C", 0.6667, 0.3333, 0.4341], ["C", 0.8333, 0.6667, 0.4341], ["C", 0.8333, 0.1667, 0.4341], ["Si", 1.0, 0.5, 0.3913], ["Si", 0.1667, 0.8333, 0.3913], ["Si", 0.0, 0.0, 0.3913], ["Si", 0.1667, 0.3333, 0.3913], ["Si", 0.3333, 0.6667, 0.3913], ["Si", 0.3333, 0.1667, 0.3913], ["Si", 0.5, 0.5, 0.3913], ["Si", 0.6667, 0.8333, 0.3913], ["Si", 0.5, 1.0, 0.3913], ["Si", 0.6667, 0.3333, 0.3913], ["Si", 0.8333, 0.6667, 0.3913], ["Si", 0.8333, 0.1667, 0.3913], ["C", 0.1667, 0.6667, 0.3771], ["C", 0.3333, 0.0, 0.3771], ["C", 0.1667, 0.1667, 0.3771], ["C", 0.3333, 0.5, 0.3771], ["C", 0.5, 0.8333, 0.3771], ["C", 0.5, 0.3333, 0.3771], ["C", 0.6667, 0.6667, 0.3771], ["C", 0.8333, 0.0, 0.3771], ["C", 0.6667, 0.1667, 0.3771], ["C", 0.8333, 0.5, 0.3771], ["C", 0.0, 0.8333, 0.3771], ["C", 0.0, 0.3333, 0.3771], ["H", 0.1667, 0.6667, 0.3529], ["H", 0.3333, 0.0, 0.3529], ["H", 0.1667, 0.1667, 0.3529], ["H", 0.3333, 0.5, 0.3529], ["H", 0.5, 0.8333, 0.3529], ["H", 0.5, 0.3333, 0.3529], ["H", 0.6667, 0.6667, 0.3529], ["H", 0.8333, 0.0, 0.3529], ["H", 0.6667, 0.1667, 0.3529], ["H", 0.8333, 0.5, 0.3529], ["H", 0.0, 0.8333, 0.3529], ["H", 0.0, 0.3333, 0.3529], ["Si", 0.998, 0.5013, 0.9998], ["Si", 0.1691, 0.8378, 0.0004], ["Si", 0.0063, 0.0028, 0.9996], ["Si", 0.1589, 0.3309, 0.9996], ["Si", 0.3307, 0.6659, 0.999], ["Si", 0.3364, 0.1789, 0.0009], ["Si", 0.5025, 0.5028, 0.9998], ["Si", 0.6671, 0.8322, 0.999], ["Si", 0.5011, 0.0022, 0.9996], ["Si", 0.6653, 0.3323, 0.9995], ["Si", 0.8361, 0.6679, 0.9987], ["Si", 0.8311, 0.1682, 1.0], ["C", 0.1665, 0.6685, 0.0137], ["C", 0.3354, 0.0058, 0.0136], ["C", 0.1659, 0.1698, 0.0149], ["C", 0.331, 0.4991, 0.013], ["C", 0.4993, 0.8328, 0.0131], ["C", 0.5043, 0.339, 0.0148], ["C", 0.6689, 0.6689, 0.0139], ["C", 0.8347, 0.0009, 0.0127], ["C", 0.6658, 0.1668, 0.0144], ["C", 0.8321, 0.5, 0.0137], ["C", 0.0016, 0.8349, 0.014], ["C", 0.9966, 0.3345, 0.0144], ["Si", 0.1666, 0.6669, 0.0567], ["Si", 0.3338, 0.0011, 0.0566], ["Si", 0.1663, 0.1672, 0.0571], ["Si", 0.3328, 0.4997, 0.0563], ["Si", 0.4998, 0.833, 0.0564], ["Si", 0.5011, 0.3346, 0.057], ["Si", 0.6672, 0.6671, 0.0565], ["Si", 0.8336, 1.0, 0.0563], ["Si", 0.6665, 0.1667, 0.0569], ["Si", 0.8328, 0.4998, 0.0565], ["Si", 0.0001, 0.8335, 0.0567], ["Si", 0.9993, 0.3335, 0.0569], ["C", 0.1667, 0.5, 0.0709], ["C", 0.3333, 0.8333, 0.0709], ["C", 0.1667, 1.0, 0.0709], ["C", 0.3333, 0.3333, 0.0709], ["C", 0.5, 0.6667, 0.0709], ["C", 0.5, 0.1667, 0.0709], ["C", 0.6667, 0.5, 0.0709], ["C", 0.8333, 0.8333, 0.0709], ["C", 0.6667, 1.0, 0.0709], ["C", 0.8333, 0.3333, 0.0709], ["C", 0.0, 0.6667, 0.0709], ["C", 0.0, 0.1667, 0.0709], ["Si", 0.1667, 0.5, 0.1137], ["Si", 0.3333, 0.8333, 0.1137], ["Si", 0.1667, 1.0, 0.1137], ["Si", 0.3333, 0.3333, 0.1137], ["Si", 0.5, 0.6667, 0.1137], ["Si", 0.5, 0.1667, 0.1137], ["Si", 0.6667, 0.5, 0.1137], ["Si", 0.8333, 0.8333, 0.1137], ["Si", 0.6667, 1.0, 0.1137], ["Si", 0.8333, 0.3333, 0.1137], ["Si", 0.0, 0.6667, 0.1137], ["Si", 0.0, 0.1667, 0.1137], ["C", 0.1667, 0.6667, 0.1279], ["C", 0.3333, 0.0, 0.1279], ["C", 0.1667, 0.1667, 0.1279], ["C", 0.3333, 0.5, 0.1279], ["C", 0.5, 0.8333, 0.1279], ["C", 0.5, 0.3333, 0.1279], ["C", 0.6667, 0.6667, 0.1279], ["C", 0.8333, 0.0, 0.1279], ["C", 0.6667, 0.1667, 0.1279], ["C", 0.8333, 0.5, 0.1279], ["C", 0.0, 0.8333, 0.1279], ["C", 0.0, 0.3333, 0.1279], ["Si", 0.1667, 0.6667, 0.1706], ["Si", 0.3333, 0.0, 0.1706], ["Si", 0.1667, 0.1667, 0.1706], ["Si", 0.3333, 0.5, 0.1706], ["Si", 0.5, 0.8333, 0.1706], ["Si", 0.5, 0.3333, 0.1706], ["Si", 0.6667, 0.6667, 0.1706], ["Si", 0.8333, 0.0, 0.1706], ["Si", 0.6667, 0.1667, 0.1706], ["Si", 0.8333, 0.5, 0.1706], ["Si", 0.0, 0.8333, 0.1706], ["Si", 0.0, 0.3333, 0.1706], ["C", 1.0, 0.5, 0.1846], ["C", 0.1667, 0.8333, 0.1846], ["C", 0.0, 0.0, 0.1846], ["C", 0.1667, 0.3333, 0.1846], ["C", 0.3333, 0.6667, 0.1846], ["C", 0.3333, 0.1667, 0.1846], ["C", 0.5, 0.5, 0.1846], ["C", 0.6667, 0.8333, 0.1846], ["C", 0.5, 1.0, 0.1846], ["C", 0.6667, 0.3333, 0.1846], ["C", 0.8333, 0.6667, 0.1846], ["C", 0.8333, 0.1667, 0.1846], ["Si", 1.0, 0.5, 0.2274], ["Si", 0.1667, 0.8333, 0.2274], ["Si", 0.0, 0.0, 0.2274], ["Si", 0.1667, 0.3333, 0.2274], ["Si", 0.3333, 0.6667, 0.2274], ["Si", 0.3333, 0.1667, 0.2274], ["Si", 0.5, 0.5, 0.2274], ["Si", 0.6667, 0.8333, 0.2274], ["Si", 0.5, 1.0, 0.2274], ["Si", 0.6667, 0.3333, 0.2274], ["Si", 0.8333, 0.6667, 0.2274], ["Si", 0.8333, 0.1667, 0.2274], ["C", 0.1667, 0.6667, 0.2416], ["C", 0.3333, 0.0, 0.2416], ["C", 0.1667, 0.1667, 0.2416], ["C", 0.3333, 0.5, 0.2416], ["C", 0.5, 0.8333, 0.2416], ["C", 0.5, 0.3333, 0.2416], ["C", 0.6667, 0.6667, 0.2416], ["C", 0.8333, 0.0, 0.2416], ["C", 0.6667, 0.1667, 0.2416], ["C", 0.8333, 0.5, 0.2416], ["C", 0.0, 0.8333, 0.2416], ["C", 0.0, 0.3333, 0.2416], ["H", 0.1667, 0.6667, 0.2658], ["H", 0.3333, 0.0, 0.2658], ["H", 0.1667, 0.1667, 0.2658], ["H", 0.3333, 0.5, 0.2658], ["H", 0.5, 0.8333, 0.2658], ["H", 0.5, 0.3333, 0.2658], ["H", 0.6667, 0.6667, 0.2658], ["H", 0.8333, 0.0, 0.2658], ["H", 0.6667, 0.1667, 0.2658], ["H", 0.8333, 0.5, 0.2658], ["H", 0.0, 0.8333, 0.2658], ["H", 0.0, 0.3333, 0.2658], ["O", 0.0244, 0.0091, 0.9625], ["O", 0.3009, 0.1357, 0.846], ["Tm", 0.7669, 0.1494, 0.7488], ["O", 0.25, 0.299, 0.7274], ["O", 0.3498, 0.6566, 0.7838], ["O", 0.4505, 0.1206, 0.9137], ["Tm", 0.3903, 0.0306, 0.7516], ["O", 0.6619, 0.0138, 0.9131], ["Tm", 0.2062, 0.6281, 0.8664], ["O", 0.1666, 0.8331, 0.6552], ["O", 0.4816, 0.9922, 0.6542], ["O", 0.9989, 0.5032, 0.9627], ["O", 0.9821, 0.6449, 0.7131], ["Tm", 0.6165, 0.1464, 0.6846], ["O", 0.321, 0.8095, 0.902], ["O", 0.9151, 0.6348, 0.7733], ["O", 0.3535, 0.6794, 0.6558], ["O", 0.823, 0.8377, 0.9077], ["O", 0.5453, 0.9785, 0.7702], ["O", 0.3375, 0.206, 0.9651], ["O", 0.3231, 0.6627, 0.9615], ["O", 0.5066, 0.4623, 0.8173], ["O", 0.6553, 0.312, 0.9625], ["Tm", 0.8357, 0.9743, 0.6884], ["Tm", 0.284, 0.5081, 0.7456], ["O", 0.9466, 0.1715, 0.716], ["O", 0.2663, 0.8212, 0.8383], ["O", 0.9642, 0.1707, 0.8993], ["O", 0.0541, 0.5301, 0.8281], ["O", 0.6832, 0.7615, 0.7063], ["Tm", 0.3522, 0.9983, 0.8718], ["O", 0.4136, 0.6837, 0.7131], ["Tm", 0.5976, 0.8141, 0.7479], ["Tm", 0.0665, 0.7325, 0.8118], ["O", 0.2033, 0.332, 0.8348], ["O", 0.5083, 0.0028, 0.9624], ["Tm", 0.9153, 0.7586, 0.8774], ["O", 0.0066, 0.0017, 0.6566], ["Ti", 0.5282, 0.6931, 0.6799], ["Tm", 0.4292, 0.3371, 0.695], ["O", 0.0024, 0.5148, 0.6569], ["O", 0.6953, 0.5732, 0.8844], ["O", 0.8259, 0.6772, 0.6551], ["Tm", 0.0398, 0.8152, 0.7434], ["Tm", 0.3109, 0.2393, 0.8078], ["Tm", 0.855, 0.0037, 0.9349], ["Tm", 0.4666, 0.8748, 0.816], ["O", 0.9458, 0.8275, 0.8306], ["Tm", 0.1517, 0.1794, 0.8737], ["O", 0.1292, 0.5074, 0.7156], ["O", 0.1616, 0.5011, 0.909], ["O", 0.4396, 0.2305, 0.7719], ["Ti", 0.0702, 0.1566, 0.7438], ["O", 0.1366, 0.3254, 0.9627], ["O", 0.8409, 0.6664, 0.9624], ["O", 0.0494, 0.9976, 0.7199], ["O", 0.3341, 0.1873, 0.6552], ["Tm", 0.8002, 0.519, 0.6859], ["O", 0.8772, 0.1258, 0.8316], ["O", 0.501, 0.5212, 0.6589], ["O", 0.3268, 0.3397, 0.8968], ["O", 0.5552, 0.034, 0.8496], ["O", 0.4314, 0.1462, 0.7071], ["Tm", 0.033, 0.3345, 0.8136], ["O", 0.4223, 0.6546, 0.8422], ["Tm", 0.9496, 0.4786, 0.7469], ["O", 0.6681, 0.8281, 0.9614], ["O", 0.6496, 0.0008, 0.7131], ["Tm", 0.8757, 0.9568, 0.8062], ["Tm", 0.2038, 0.6998, 0.6889], ["O", 0.0355, 0.6598, 0.889], ["Tm", 0.2257, 0.0337, 0.9374], ["O", 0.6262, 0.455, 0.7181], ["Ti", 0.485, 0.6172, 0.8041], ["Tm", 0.489, 0.8212, 0.9301], ["Tm", 0.6275, 0.4335, 0.7669], ["Tm", 0.9682, 0.3375, 0.9304], ["O", 0.6573, 0.8434, 0.6542], ["O", 0.0949, 0.1173, 0.7837], ["O", 0.0515, 0.3437, 0.7654], ["Tm", 0.6824, 0.6393, 0.9306], ["O", 0.8295, 0.9863, 0.7599], ["O", 0.8233, 0.1567, 0.6571], ["O", 0.2001, 0.8872, 0.7777], ["O", 0.8258, 0.169, 0.9627], ["O", 0.1701, 0.3394, 0.6564], ["Ti", 0.617, 0.1708, 0.9333], ["Tm", 0.3193, 0.458, 0.9347], ["O", 0.6591, 0.3358, 0.6559], ["O", 0.5148, 0.5717, 0.7624], ["Tm", 0.0058, 0.34, 0.6831], ["O", 0.2379, 0.877, 0.7171], ["O", 0.1357, 0.9828, 0.8932], ["Tm", 0.2002, 0.0066, 0.6835], ["O", 0.817, 0.3295, 0.7096], ["O", 0.6382, 0.8043, 0.8018], ["O", 0.7566, 0.3262, 0.7694], ["Tm", 0.1333, 0.6759, 0.9313], ["O", 0.7688, 0.2856, 0.9063], ["Tm", 0.7572, 0.1298, 0.873], ["O", 0.4893, 0.638, 0.9089], ["O", 0.5056, 0.5094, 0.963], ["O", 0.1764, 0.846, 0.963], ["Tm", 0.4879, 0.5117, 0.8692]]}, "structure_after_r2scan": {"lattice_angstrom": [[9.228, 5.328, 0.0], [-9.228, 5.328, 0.0], [0.0, 0.0, 44.29]], "sites_fractional": [["Si", 0.0005, 0.5014, 0.6196], ["Si", 0.1659, 0.8312, 0.6181], ["Si", 0.004, 0.0001, 0.6192], ["Si", 0.1694, 0.3334, 0.6196], ["Si", 0.3376, 0.6677, 0.6183], ["Si", 0.3338, 0.1704, 0.6183], ["Si", 0.5008, 0.5031, 0.6195], ["Si", 0.6657, 0.8352, 0.6168], ["Si", 0.4941, 0.9961, 0.6182], ["Si", 0.6648, 0.3329, 0.6192], ["Si", 0.8337, 0.6702, 0.6193], ["Si", 0.831, 0.1628, 0.6193], ["C", 0.1684, 0.6655, 0.605], ["C", 0.3308, 0.001, 0.6043], ["C", 0.1669, 0.1674, 0.6044], ["C", 0.3347, 0.5001, 0.6048], ["C", 0.4997, 0.8338, 0.6034], ["C", 0.5013, 0.3368, 0.6052], ["C", 0.6659, 0.6676, 0.6047], ["C", 0.8357, 0.0001, 0.6049], ["C", 0.6652, 0.1657, 0.6053], ["C", 0.8331, 0.5005, 0.6056], ["C", 0.0007, 0.8333, 0.6044], ["C", 0.9991, 0.3326, 0.606], ["Si", 0.1669, 0.6662, 0.5621], ["Si", 0.3324, 0.0002, 0.5619], ["Si", 0.1664, 0.1665, 0.562], ["Si", 0.3338, 0.4999, 0.5621], ["Si", 0.4996, 0.8332, 0.5614], ["Si", 0.5002, 0.3344, 0.5621], ["Si", 0.6661, 0.6663, 0.5619], ["Si", 0.8341, 0.0002, 0.562], ["Si", 0.6666, 0.1667, 0.5623], ["Si", 0.8334, 0.4999, 0.5624], ["Si", 0.0002, 0.8335, 0.562], ["Si", 0.9996, 0.3331, 0.5626], ["C", 0.1667, 0.5, 0.5478], ["C", 0.3333, 0.8333, 0.5478], ["C", 0.1667, 1.0, 0.5478], ["C", 0.3333, 0.3333, 0.5478], ["C", 0.5, 0.6667, 0.5478], ["C", 0.5, 0.1667, 0.5478], ["C", 0.6667, 0.5, 0.5478], ["C", 0.8333, 0.8333, 0.5478], ["C", 0.6667, 1.0, 0.5478], ["C", 0.8333, 0.3333, 0.5478], ["C", 0.0, 0.6667, 0.5478], ["C", 0.0, 0.1667, 0.5478], ["Si", 0.1667, 0.5, 0.505], ["Si", 0.3333, 0.8333, 0.505], ["Si", 0.1667, 1.0, 0.505], ["Si", 0.3333, 0.3333, 0.505], ["Si", 0.5, 0.6667, 0.505], ["Si", 0.5, 0.1667, 0.505], ["Si", 0.6667, 0.5, 0.505], ["Si", 0.8333, 0.8333, 0.505], ["Si", 0.6667, 1.0, 0.505], ["Si", 0.8333, 0.3333, 0.505], ["Si", 0.0, 0.6667, 0.505], ["Si", 0.0, 0.1667, 0.505], ["C", 0.1667, 0.6667, 0.4908], ["C", 0.3333, 0.0, 0.4908], ["C", 0.1667, 0.1667, 0.4908], ["C", 0.3333, 0.5, 0.4908], ["C", 0.5, 0.8333, 0.4908], ["C", 0.5, 0.3333, 0.4908], ["C", 0.6667, 0.6667, 0.4908], ["C", 0.8333, 0.0, 0.4908], ["C", 0.6667, 0.1667, 0.4908], ["C", 0.8333, 0.5, 0.4908], ["C", 0.0, 0.8333, 0.4908], ["C", 0.0, 0.3333, 0.4908], ["Si", 0.1667, 0.6667, 0.4482], ["Si", 0.3333, 0.0, 0.4482], ["Si", 0.1667, 0.1667, 0.4482], ["Si", 0.3333, 0.5, 0.4482], ["Si", 0.5, 0.8333, 0.4482], ["Si", 0.5, 0.3333, 0.4482], ["Si", 0.6667, 0.6667, 0.4482], ["Si", 0.8333, 0.0, 0.4482], ["Si", 0.6667, 0.1667, 0.4482], ["Si", 0.8333, 0.5, 0.4482], ["Si", 0.0, 0.8333, 0.4482], ["Si", 0.0, 0.3333, 0.4482], ["C", 1.0, 0.5, 0.4341], ["C", 0.1667, 0.8333, 0.4341], ["C", 0.0, 0.0, 0.4341], ["C", 0.1667, 0.3333, 0.4341], ["C", 0.3333, 0.6667, 0.4341], ["C", 0.3333, 0.1667, 0.4341], ["C", 0.5, 0.5, 0.4341], ["C", 0.6667, 0.8333, 0.4341], ["C", 0.5, 1.0, 0.4341], ["C", 0.6667, 0.3333, 0.4341], ["C", 0.8333, 0.6667, 0.4341], ["C", 0.8333, 0.1667, 0.4341], ["Si", 1.0, 0.5, 0.3913], ["Si", 0.1667, 0.8333, 0.3913], ["Si", 0.0, 0.0, 0.3913], ["Si", 0.1667, 0.3333, 0.3913], ["Si", 0.3333, 0.6667, 0.3913], ["Si", 0.3333, 0.1667, 0.3913], ["Si", 0.5, 0.5, 0.3913], ["Si", 0.6667, 0.8333, 0.3913], ["Si", 0.5, 1.0, 0.3913], ["Si", 0.6667, 0.3333, 0.3913], ["Si", 0.8333, 0.6667, 0.3913], ["Si", 0.8333, 0.1667, 0.3913], ["C", 0.1667, 0.6667, 0.3771], ["C", 0.3333, 0.0, 0.3771], ["C", 0.1667, 0.1667, 0.3771], ["C", 0.3333, 0.5, 0.3771], ["C", 0.5, 0.8333, 0.3771], ["C", 0.5, 0.3333, 0.3771], ["C", 0.6667, 0.6667, 0.3771], ["C", 0.8333, 0.0, 0.3771], ["C", 0.6667, 0.1667, 0.3771], ["C", 0.8333, 0.5, 0.3771], ["C", 0.0, 0.8333, 0.3771], ["C", 0.0, 0.3333, 0.3771], ["H", 0.1667, 0.6667, 0.3529], ["H", 0.3333, 0.0, 0.3529], ["H", 0.1667, 0.1667, 0.3529], ["H", 0.3333, 0.5, 0.3529], ["H", 0.5, 0.8333, 0.3529], ["H", 0.5, 0.3333, 0.3529], ["H", 0.6667, 0.6667, 0.3529], ["H", 0.8333, 0.0, 0.3529], ["H", 0.6667, 0.1667, 0.3529], ["H", 0.8333, 0.5, 0.3529], ["H", 0.0, 0.8333, 0.3529], ["H", 0.0, 0.3333, 0.3529], ["Si", 0.9969, 0.4975, 1.0], ["Si", 0.1686, 0.8345, 0.0005], ["Si", 0.0074, 0.9996, 0.9999], ["Si", 0.1578, 0.3274, 0.0002], ["Si", 0.3302, 0.6621, 0.9993], ["Si", 0.3357, 0.1777, 0.0007], ["Si", 0.5031, 0.5001, 0.0005], ["Si", 0.667, 0.8282, 0.9994], ["Si", 0.5007, 0.9979, 0.9996], ["Si", 0.6646, 0.3279, 0.9994], ["Si", 0.8363, 0.6647, 0.9992], ["Si", 0.8305, 0.1642, 0.0], ["C", 0.166, 0.6655, 0.0137], ["C", 0.3354, 0.004, 0.0131], ["C", 0.1657, 0.1671, 0.0152], ["C", 0.3308, 0.4959, 0.0132], ["C", 0.4991, 0.8296, 0.0132], ["C", 0.5042, 0.3357, 0.0148], ["C", 0.6692, 0.6661, 0.0142], ["C", 0.8351, 0.9978, 0.0126], ["C", 0.6652, 0.1631, 0.0144], ["C", 0.8312, 0.4963, 0.0137], ["C", 0.0017, 0.8318, 0.0142], ["C", 0.9956, 0.3313, 0.0146], ["Si", 0.1664, 0.6663, 0.0566], ["Si", 0.3339, 0.0011, 0.0564], ["Si", 0.1663, 0.1667, 0.0571], ["Si", 0.3327, 0.4991, 0.0564], ["Si", 0.4998, 0.8324, 0.0564], ["Si", 0.5011, 0.3339, 0.057], ["Si", 0.6673, 0.6666, 0.0567], ["Si", 0.8338, 0.9995, 0.0562], ["Si", 0.6664, 0.1662, 0.0568], ["Si", 0.8325, 0.499, 0.0564], ["Si", 0.0001, 0.833, 0.0567], ["Si", 0.9989, 0.3328, 0.0569], ["C", 0.1667, 0.5, 0.0709], ["C", 0.3333, 0.8333, 0.0709], ["C", 0.1667, 1.0, 0.0709], ["C", 0.3333, 0.3333, 0.0709], ["C", 0.5, 0.6667, 0.0709], ["C", 0.5, 0.1667, 0.0709], ["C", 0.6667, 0.5, 0.0709], ["C", 0.8333, 0.8333, 0.0709], ["C", 0.6667, 1.0, 0.0709], ["C", 0.8333, 0.3333, 0.0709], ["C", 0.0, 0.6667, 0.0709], ["C", 0.0, 0.1667, 0.0709], ["Si", 0.1667, 0.5, 0.1137], ["Si", 0.3333, 0.8333, 0.1137], ["Si", 0.1667, 1.0, 0.1137], ["Si", 0.3333, 0.3333, 0.1137], ["Si", 0.5, 0.6667, 0.1137], ["Si", 0.5, 0.1667, 0.1137], ["Si", 0.6667, 0.5, 0.1137], ["Si", 0.8333, 0.8333, 0.1137], ["Si", 0.6667, 1.0, 0.1137], ["Si", 0.8333, 0.3333, 0.1137], ["Si", 0.0, 0.6667, 0.1137], ["Si", 0.0, 0.1667, 0.1137], ["C", 0.1667, 0.6667, 0.1279], ["C", 0.3333, 0.0, 0.1279], ["C", 0.1667, 0.1667, 0.1279], ["C", 0.3333, 0.5, 0.1279], ["C", 0.5, 0.8333, 0.1279], ["C", 0.5, 0.3333, 0.1279], ["C", 0.6667, 0.6667, 0.1279], ["C", 0.8333, 0.0, 0.1279], ["C", 0.6667, 0.1667, 0.1279], ["C", 0.8333, 0.5, 0.1279], ["C", 0.0, 0.8333, 0.1279], ["C", 0.0, 0.3333, 0.1279], ["Si", 0.1667, 0.6667, 0.1706], ["Si", 0.3333, 0.0, 0.1706], ["Si", 0.1667, 0.1667, 0.1706], ["Si", 0.3333, 0.5, 0.1706], ["Si", 0.5, 0.8333, 0.1706], ["Si", 0.5, 0.3333, 0.1706], ["Si", 0.6667, 0.6667, 0.1706], ["Si", 0.8333, 0.0, 0.1706], ["Si", 0.6667, 0.1667, 0.1706], ["Si", 0.8333, 0.5, 0.1706], ["Si", 0.0, 0.8333, 0.1706], ["Si", 0.0, 0.3333, 0.1706], ["C", 1.0, 0.5, 0.1846], ["C", 0.1667, 0.8333, 0.1846], ["C", 0.0, 0.0, 0.1846], ["C", 0.1667, 0.3333, 0.1846], ["C", 0.3333, 0.6667, 0.1846], ["C", 0.3333, 0.1667, 0.1846], ["C", 0.5, 0.5, 0.1846], ["C", 0.6667, 0.8333, 0.1846], ["C", 0.5, 1.0, 0.1846], ["C", 0.6667, 0.3333, 0.1846], ["C", 0.8333, 0.6667, 0.1846], ["C", 0.8333, 0.1667, 0.1846], ["Si", 1.0, 0.5, 0.2274], ["Si", 0.1667, 0.8333, 0.2274], ["Si", 0.0, 0.0, 0.2274], ["Si", 0.1667, 0.3333, 0.2274], ["Si", 0.3333, 0.6667, 0.2274], ["Si", 0.3333, 0.1667, 0.2274], ["Si", 0.5, 0.5, 0.2274], ["Si", 0.6667, 0.8333, 0.2274], ["Si", 0.5, 1.0, 0.2274], ["Si", 0.6667, 0.3333, 0.2274], ["Si", 0.8333, 0.6667, 0.2274], ["Si", 0.8333, 0.1667, 0.2274], ["C", 0.1667, 0.6667, 0.2416], ["C", 0.3333, 0.0, 0.2416], ["C", 0.1667, 0.1667, 0.2416], ["C", 0.3333, 0.5, 0.2416], ["C", 0.5, 0.8333, 0.2416], ["C", 0.5, 0.3333, 0.2416], ["C", 0.6667, 0.6667, 0.2416], ["C", 0.8333, 0.0, 0.2416], ["C", 0.6667, 0.1667, 0.2416], ["C", 0.8333, 0.5, 0.2416], ["C", 0.0, 0.8333, 0.2416], ["C", 0.0, 0.3333, 0.2416], ["H", 0.1667, 0.6667, 0.2658], ["H", 0.3333, 0.0, 0.2658], ["H", 0.1667, 0.1667, 0.2658], ["H", 0.3333, 0.5, 0.2658], ["H", 0.5, 0.8333, 0.2658], ["H", 0.5, 0.3333, 0.2658], ["H", 0.6667, 0.6667, 0.2658], ["H", 0.8333, 0.0, 0.2658], ["H", 0.6667, 0.1667, 0.2658], ["H", 0.8333, 0.5, 0.2658], ["H", 0.0, 0.8333, 0.2658], ["H", 0.0, 0.3333, 0.2658], ["O", 0.029, 0.0044, 0.9628], ["O", 0.2979, 0.1138, 0.8451], ["Tm", 0.7737, 0.1338, 0.7489], ["O", 0.258, 0.282, 0.7271], ["O", 0.3524, 0.6376, 0.7838], ["O", 0.4537, 0.1106, 0.9137], ["Tm", 0.399, 0.0148, 0.7509], ["O", 0.6637, 0.0008, 0.9133], ["Tm", 0.2116, 0.6125, 0.8678], ["O", 0.1661, 0.8234, 0.6552], ["O", 0.4798, 0.9849, 0.6543], ["O", 0.9974, 0.4958, 0.9628], ["O", 0.9892, 0.6341, 0.7135], ["Tm", 0.6246, 0.1359, 0.684], ["O", 0.3238, 0.7976, 0.9019], ["O", 0.9201, 0.6209, 0.7736], ["O", 0.3562, 0.6727, 0.6556], ["O", 0.8233, 0.8252, 0.9078], ["O", 0.5521, 0.9616, 0.7706], ["O", 0.3353, 0.2086, 0.9647], ["O", 0.3224, 0.6556, 0.9617], ["O", 0.5113, 0.4444, 0.8173], ["O", 0.6532, 0.3028, 0.9623], ["Tm", 0.8397, 0.9581, 0.6883], ["Tm", 0.289, 0.491, 0.7452], ["O", 0.951, 0.1572, 0.7155], ["O", 0.2721, 0.8042, 0.8388], ["O", 0.9671, 0.1589, 0.9], ["O", 0.0592, 0.5136, 0.8292], ["O", 0.6836, 0.7465, 0.7061], ["Tm", 0.3572, 0.9838, 0.8719], ["O", 0.4156, 0.6725, 0.7134], ["Tm", 0.6006, 0.7965, 0.7481], ["Tm", 0.0734, 0.7163, 0.8124], ["O", 0.2089, 0.3167, 0.8338], ["O", 0.5082, 0.9931, 0.9623], ["Tm", 0.9193, 0.7453, 0.878], ["O", 0.0123, 0.9987, 0.6564], ["Ti", 0.5283, 0.6856, 0.6795], ["Tm", 0.4442, 0.3293, 0.6945], ["O", 0.0032, 0.506, 0.6574], ["O", 0.6966, 0.5572, 0.8847], ["O", 0.8293, 0.674, 0.6556], ["Tm", 0.0463, 0.8052, 0.744], ["Tm", 0.3137, 0.2198, 0.8067], ["Tm", 0.8564, 0.9918, 0.9357], ["Tm", 0.471, 0.8561, 0.816], ["O", 0.9518, 0.811, 0.8309], ["Tm", 0.1465, 0.1591, 0.8725], ["O", 0.1336, 0.4944, 0.7155], ["O", 0.1669, 0.49, 0.9103], ["O", 0.4507, 0.2143, 0.7722], ["Ti", 0.077, 0.142, 0.7427], ["O", 0.1331, 0.319, 0.9634], ["O", 0.8433, 0.6637, 0.9629], ["O", 0.0502, 0.9822, 0.7187], ["O", 0.3374, 0.1824, 0.6553], ["Tm", 0.8095, 0.5136, 0.6853], ["O", 0.891, 0.1082, 0.8331], ["O", 0.5042, 0.5162, 0.6587], ["O", 0.3219, 0.3161, 0.8968], ["O", 0.5589, 0.0163, 0.8498], ["O", 0.4394, 0.1358, 0.707], ["Tm", 0.0363, 0.3195, 0.8134], ["O", 0.427, 0.6373, 0.8422], ["Tm", 0.9554, 0.4651, 0.7465], ["O", 0.6685, 0.82, 0.9617], ["O", 0.6529, 0.9885, 0.7131], ["Tm", 0.8817, 0.9391, 0.806], ["Tm", 0.206, 0.6885, 0.6887], ["O", 0.0378, 0.6439, 0.8893], ["Tm", 0.2324, 0.0309, 0.9375], ["O", 0.6394, 0.4435, 0.719], ["Ti", 0.488, 0.5978, 0.8041], ["Tm", 0.4908, 0.8063, 0.9304], ["Tm", 0.6367, 0.4197, 0.7677], ["Tm", 0.9697, 0.3293, 0.9309], ["O", 0.6602, 0.8379, 0.6544], ["O", 0.0995, 0.0926, 0.7823], ["O", 0.0603, 0.3256, 0.765], ["Tm", 0.6836, 0.6259, 0.9309], ["O", 0.8321, 0.9674, 0.7598], ["O", 0.8243, 0.15, 0.657], ["O", 0.21, 0.8703, 0.7779], ["O", 0.8232, 0.1608, 0.9625], ["O", 0.1748, 0.3358, 0.656], ["Ti", 0.6199, 0.1601, 0.9338], ["Tm", 0.3194, 0.435, 0.9355], ["O", 0.6568, 0.3293, 0.6567], ["O", 0.518, 0.5531, 0.7623], ["Tm", 0.0096, 0.3275, 0.6827], ["O", 0.2415, 0.867, 0.7169], ["O", 0.1365, 0.9669, 0.8935], ["Tm", 0.2065, 0.9993, 0.6829], ["O", 0.822, 0.3168, 0.71], ["O", 0.6429, 0.7857, 0.802], ["O", 0.7685, 0.3112, 0.7709], ["Tm", 0.1376, 0.6683, 0.9325], ["O", 0.7703, 0.2728, 0.9059], ["Tm", 0.761, 0.1165, 0.8738], ["O", 0.4871, 0.6182, 0.9088], ["O", 0.5085, 0.5068, 0.9637], ["O", 0.1784, 0.8417, 0.963], ["Tm", 0.4877, 0.4908, 0.8694]]}, "definitions": "The barrier for holes is the channel's valence edge less the insulator's, and that for electrons is the insulator's conduction edge less the channel's. By our own rule, the glass's valence edge passes over one filled level for every 20 anions, which in oxides usually puts it 0.2 to 0.7 eV under the highest, and with nitrogen can put it further. Its conduction edge passes over up to as many empty levels that are spread over fewer than ten atoms.", "run_times": ["r²SCAN and HSE06 on the channel's crystal in our DFT code (8 atoms): 8 s on 16 vCPUs (Intel Xeon).", "melt, quench and vibrations of the glass with PET-MAD, 6 runs (102 atoms): 2,441 to 3,265 s each on 4 vCPUs (AMD EPYC).", "r²SCAN relaxation of the glass in our DFT code, 6 runs (102 atoms): 135 to 993 s each on 16 vCPUs (AMD EPYC, Intel Xeon).", "levels of the glass in our DFT code, once with HSE06 and twice with dielectric-dependent PBE0, 6 runs (102 atoms): 240 to 572 s each on 16 vCPUs (AMD EPYC, Intel Xeon).", "melt and quench of the insulator on the channel with PET-MAD, 10 runs (272 atoms): 594 to 1,373 s each on 16 vCPUs (AMD EPYC, Intel Xeon).", "r²SCAN relaxation of the stack in our DFT code, 10 runs (368 atoms): 253 to 580 s each on 16 vCPUs (Intel Xeon)."]}